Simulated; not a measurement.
{"formula": "TiAu", "space_group": "P4/nmm", "property": "relaxed structure and ground state", "method": {"name": "rVV10", "program": "VASP 6.6.1", "in_general": "The crystal is relaxed with density functional theory in VASP, a plane-wave PAW code, using rVV10, a nonlocal van der Waals functional, with spin. DFT starts from a learned potential's guess (PET-MAD or PET-OMat) where that lies near the starting structure, and from the starting structure too where the guess goes far. A few collinear magnetic orders are tried wherever a moment survives, and the relaxation keeps the starting symmetry unless such an order lowers it. All this is at 0 K, for perfectly ordered crystals, without zero-point energy, spin–orbit coupling or a Hubbard U. VASP gives the energies, forces and stresses, and our own optimiser moves the atoms and the cell, with the stress corrected for the finite cutoff."}, "structure": {"origin_choice": 2, "cell": {"a": 3.364, "c": 6.18}, "sites": [["Ti", "2c", 0.25, 0.25, 0.1327], ["Au", "2c", 0.25, 0.25, 0.6423]], "relaxed_in": "rVV10", "starting_structure": "a calculated one from the Materials Project", "before_relaxation": {"space_group": "P4/nmm", "origin_choice": 2, "cell": {"a": 3.322, "c": 6.103}, "sites": [["Ti", "2c", 0.25, 0.25, 0.1355], ["Au", "2c", 0.25, 0.25, 0.6397]]}}, "values": {"volume_Å3_per_atom": 17.48, "density_g_per_cm3": 11.63, "formation_energy_eV_per_atom": -0.416, "band_gap_eV": 0.0, "magnetic_order": "none"}, "notes_on_the_results": {"notes": ["Relaxed TiAu: space group P4/nmm, 4 atoms in the primitive cell, 17.48 Å³ per atom, 11.63 g/cm³", "Neighbours: Ti has 6 Au (4 at 2.76, 1 at 3.03 and 1 at 3.15 Å) and 8 Ti (4 at 2.89 and 4 at 3.36 Å). Au has 6 Ti (4 at 2.76, 1 at 3.03 and 1 at 3.15 Å) and 4 Au at 2.96 Å.", "Formation energy: −0.416 eV per atom, from hcp Ti (space group P6_3/mmc) and fcc Au (space group Fm-3m).", "Magnetism: no moments. No lower state came from starting with parallel spins.", "Band gap (rVV10): none, so it is a metal. The density of states at the Fermi level, averaged over about 0.1 eV, is 0.53 per eV per atom."]}, "run_times": {"this_calculation": ["VASP, rVV10 single point, 3 runs (4 atoms, light settings): from 28 s (64 k-points, spin-polarised) to 47 s (384 k-points, spin-polarised) on 16 vCPUs, summing to 1.9 min.", "The learned potential PET-OMat, finite-difference Hessian to precondition DFT's relaxation, 2 runs (4 atoms): 10 s each on 4 vCPUs (AMD EPYC).", "VASP, rVV10 relaxation, 2 runs (4 atoms, 3 steps): 91 s (294 k-points) and 3.2 min (1,452 k-points) on 16 vCPUs (AMD EPYC).", "VASP, rVV10 single point with band energies (4 atoms, 640 k-points, bands at 165 k-points): 70 s on 16 vCPUs (AMD EPYC).", "Together these used 2.1 vCPU-hours."]}}